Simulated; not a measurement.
{"formula": "C14H6BiClN2O4", "space_group": "P-1", "property": "spin–orbit splittings at the band edges", "method": {"name": "r²SCAN with spin–orbit coupling", "program": "dft", "known_error": "In our tests on 11 semiconductors with no atom heavier than tellurium, r²SCAN's split-off energies were typically 5% under the measured ones (in Carrier and Wei, arXiv:cond-mat/0403409), while its gaps are usually too narrow, and its spin splittings have had only one test against measurement (Sakano et al., arXiv:1205.3005)."}, "notes": ["The bands, and so the gap, were made self-consistent with spin–orbit coupling, with no atom moved.", "The crystal has an inversion, which with time reversal keeps every level twofold, so no band's spins are split.", "Coordinates of k are in the reciprocal axes of the conventional cell.", "The remaining notes are on the crystal's structure and ground state.", "The gap in r²SCAN+rVV10 is typically 20 to 30% too narrow, by our tests."], "values": {"r²SCAN_gap_without_the_coupling_eV": 2.48, "r²SCAN_gap_with_the_coupling_eV": 2.42, "valence_top_at": "zone-boundary point k = (0.5, 0, −0.5)", "conduction_bottom_at": "zone-boundary point k = (0.5, 0, −0.5)", "valence_spin_splitting_meV": 0, "valence_spin_splitting_coefficient_α_eV_Å": 0, "conduction_spin_splitting_meV": 0, "conduction_spin_splitting_coefficient_α_eV_Å": 0}, "structure": {"cell": {"a": 8.599, "b": 8.983, "c": 9.752, "alpha": 110.34, "beta": 115.43, "gamma": 92.33}, "sites": [["Bi", "2i", 0.1267, 0.3091, 0.0251], ["C", "2i", 0.1542, 0.9264, 0.9367], ["C", "2i", 0.1452, 0.548, 0.4615], ["C", "2i", 0.1688, 0.7132, 0.5278], ["C", "2i", 0.2663, 0.7147, 0.2567], ["C", "2i", 0.2675, 0.3002, 0.4667], ["C", "2i", 0.282, 0.4698, 0.5304], ["C", "2i", 0.3393, 0.0107, 0.0744], ["C", "2i", 0.3316, 0.8143, 0.6669], ["C", "2i", 0.3676, 0.9857, 0.7357], ["C", "2i", 0.4111, 0.2372, 0.5356], ["C", "2i", 0.4314, 0.6558, 0.3311], ["C", "2i", 0.4675, 0.9265, 0.136], ["C", "2i", 0.4449, 0.5671, 0.6682], ["C", "2i", 0.4692, 0.7407, 0.7374], ["O", "2i", 0.0582, 0.0134, 0.8751], ["O", "2i", 0.1063, 0.7767, 0.8939], ["O", "2i", 0.1308, 0.6012, 0.1369], ["O", "2i", 0.2648, 0.8596, 0.31], ["N", "2i", 0.3724, 0.1718, 0.1356], ["N", "2i", 0.4168, 0.4961, 0.2665], ["H", "2i", 0.0225, 0.4729, 0.3529], ["H", "2i", 0.0647, 0.7701, 0.4713], ["H", "2i", 0.1451, 0.2194, 0.3615], ["H", "2i", 0.2656, 0.0481, 0.687], ["H", "2i", 0.4045, 0.1075, 0.4865], ["H", "2i", 0.4351, 0.7945, 0.081], ["Cl", "2i", 0.2504, 0.3595, 0.8475]], "relaxed_in": "r²SCAN+rVV10", "starting_structure": "a measured one from the Crystallography Open Database"}, "ground_state": {"method": "r²SCAN+rVV10", "program": "dft", "energy_above_hull_meV_per_atom": 195, "magnetic_order": "none"}, "notes_on_the_results": {"notes": ["Without the coupling, neither edge is a threefold level that lies clear of the other bands, so no split-off energy is given.", "The remaining notes are on the crystal's structure and ground state.", "Its volume ends 7% smaller than in the measured structure from which it began. The calculation leaves out thermal and zero-point expansion."]}, "run_times": {"this_property": ["r²SCAN single point, 2 runs (56 atoms): 12 s (3×3×3 k-mesh) and 21 s (72 k-points) on 16 vCPUs (AMD EPYC).", "r²SCAN single point with band energies, 3 runs (56 atoms, 3×3×3 k-mesh): from 20 s (bands at 32 k-points) to 34 s (bands at 97 k-points) on 16 vCPUs (AMD EPYC), summing to 76 s.", "r²SCAN+SOC single point with band energies (56 atoms, 3×3×3 k-mesh, with a search for the band edges over many further k-points): 36 s on 16 vCPUs (AMD EPYC).", "Together these used 39 vCPU-minutes."]}}